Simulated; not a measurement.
{"formula": "AgInSe2", "space_group": "I-42d", "property": "relaxed structure and ground state", "method": {"name": "revPBE", "program": "dft", "in_general": "The crystal is relaxed with density functional theory in a plane-wave PAW code, using revPBE, a GGA functional, with spin. DFT starts from a learned potential's guess (PET-MAD or PET-OMat) where that lies near the starting structure, and from the starting structure too where the guess goes far. A few collinear magnetic orders are tried wherever a moment survives, and the relaxation keeps the starting symmetry unless such an order lowers it. All this is at 0 K, for perfectly ordered crystals, without zero-point energy, spin–orbit coupling, a Hubbard U or long-range dispersion forces."}, "structure": {"cell": {"a": 6.271, "c": 12.165}, "sites": [["Ag", "4a", 0, 0, 0], ["In", "4b", 0, 0, 0.5], ["Se", "8d", 0.2566, 0.25, 0.125]], "relaxed_in": "revPBE", "starting_structure": "a measured one from the Crystallography Open Database", "before_relaxation": {"space_group": "I-42d", "cell": {"a": 6.104, "c": 11.712}, "sites": [["Ag", "4a", 0, 0, 0], ["In", "4b", 0, 0, 0.5], ["Se", "8d", 0.2585, 0.25, 0.125]]}}, "values": {"volume_Å3_per_atom": 29.9, "density_g_per_cm3": 5.28, "formation_energy_eV_per_atom": -0.415, "band_gap_eV": 0.0, "magnetic_order": "none"}, "measured": ["Measured at an unlisted temperature: a = 6.104 Å and c = 11.712 Å (Japanese Journal of Applied Physics 19, 85, 1980; COD 1509409). The relaxed volume is 9.6% larger. In the measured cell, the relaxed fractional coordinates put every atom within 0.02 Å of its measured place."], "notes_on_the_results": {"notes": ["Relaxed AgInSe₂: space group I-42d, 8 atoms in the primitive cell, 29.90 Å³ per atom, 5.28 g/cm³", "Neighbours: Ag has 4 Se at 2.71 Å [AgSe₄ tetrahedron]. In has 4 Se at 2.66 Å [InSe₄ tetrahedron]. Se has 2 In at 2.66 Å and 2 Ag at 2.71 Å.", "Formation energy: −0.415 eV per atom, from fcc Ag (space group Fm-3m), tetragonal In (space group I4/mmm) and trigonal Se (space group P3_121).", "Magnetism: no moments. No lower state came from starting with parallel spins.", "Band gap (revPBE): none, or under 0.05 eV, as the valence and conduction bands touch or nearly do. They are at most 0.01 eV apart, and the search goes no further. The density of states at the Fermi level, averaged over about 0.1 eV, is under 0.02 per eV per atom."]}, "run_times": {"this_calculation": ["revPBE single point, 5 runs (8 atoms): from 9 s (147 k-points, light settings) to 33 s (147 k-points, spin-polarised, light settings) on 4 vCPUs (Intel Xeon), summing to 1.7 min.", "revPBE relaxation (8 atoms, 200 k-points, 5 steps): 77 s on 4 vCPUs (Intel Xeon).", "revPBE single point with band energies, 3 runs (8 atoms, 200 k-points): from 15 s (bands at 3 k-points) to 47 s (bands at 100 k-points) on 4 vCPUs (Intel Xeon), summing to 80 s.", "revPBE single point with band energies (8 atoms, 200 k-points, bands at 301 k-points): 16 s on 16 vCPUs (AMD EPYC).", "Together these used 21 vCPU-minutes."]}}